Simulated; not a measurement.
{"formula": "ZnAs2", "space_group": "P2_1/c", "property": "formation and cohesive energy", "units": {"formation energy": "eV per atom", "cohesive energy": "eV per atom"}, "notes": ["The measured volume is a single paper's, mostly at room temperature, and other papers' can differ from it by 1 or 2%.", "These energies are for 0 K, without zero-point motion, and without spin–orbit coupling unless their method names it.", "The starting structure is a measured one from the Crystallography Open Database, with 24 atoms in the primitive cell.", "A method without structure_from relaxed the crystal itself. Its time sums all of its runs on this crystal, with any search of magnetic orders. A method with structure_from starts from that ground state, whose runs its time leaves out, and so does one with relaxed_again_from, which then relaxes the crystal by its own method. Runs on elements and free atoms, which many crystals share, are mostly left out too. Machines differ, so like runs' times can differ severalfold. K-points are counted before symmetry."], "calculated": {"the local density approximation": [{"method": "LDA", "program": "our DFT code", "notes": ["Its PAW files were made for PBE, and in tests two programs' LDA formation energies typically differed by 0.01 eV per atom, and by 0.02 in oxides."], "values": {"formation energy": -0.106}, "volume_above_measured_percent": -4.7, "vCPU_hours": 0.49, "longest_run": "Our DFT code, LDA single point (24 atoms, 3×3×3 k-mesh, spin-polarised): 29 s on 4 vCPUs (AMD EPYC)"}], "GGAs": [{"method": "AM05", "program": "VASP 6.6.1", "values": {"formation energy": -0.124}, "volume_above_measured_percent": -0.8}, {"method": "BLYP", "program": "our DFT code", "values": {"formation energy": -0.182}, "volume_above_measured_percent": 10.9, "vCPU_hours": 0.58, "longest_run": "Our DFT code, BLYP single point with band energies (24 atoms, 40 k-points, bands at 99 k-points): 40 s on 16 vCPUs (Intel Xeon)"}, {"method": "PBE", "program": "VASP 6.6.1", "values": {"formation energy": -0.161}, "volume_above_measured_percent": 4.1}, {"method": "PBE", "program": "our DFT code", "values": {"formation energy": -0.159}, "volume_above_measured_percent": 3.8, "vCPU_hours": 0.43, "longest_run": "Our DFT code, PBE single point (24 atoms, 3×3×3 k-mesh, spin-polarised): 27 s on 4 vCPUs (AMD EPYC)"}, {"method": "PBEsol", "program": "our DFT code", "values": {"formation energy": -0.107}, "volume_above_measured_percent": -1.5, "vCPU_hours": 0.56, "longest_run": "Our DFT code, PBEsol single point with band energies (24 atoms, 40 k-points, bands at 99 k-points): 34 s on 16 vCPUs (Intel Xeon)"}, {"method": "PBEsol", "program": "VASP 6.6.1", "values": {"formation energy": -0.109}, "volume_above_measured_percent": -1.4}, {"method": "revPBE", "program": "our DFT code", "values": {"formation energy": -0.139}, "volume_above_measured_percent": 6.6, "vCPU_hours": 0.47, "longest_run": "Our DFT code, revPBE single point with band energies (24 atoms, 40 k-points, bands at 99 k-points): 32 s on 16 vCPUs (AMD EPYC)"}, {"method": "RPBE", "program": "our DFT code", "values": {"formation energy": -0.136}, "volume_above_measured_percent": 7.7, "vCPU_hours": 0.52, "longest_run": "Our DFT code, RPBE relaxation (24 atoms, 36 k-points, 6 steps): 30 s on 16 vCPUs (Intel Xeon)"}], "GGAs with dispersion forces": [{"method": "BEEF-vdW", "program": "VASP 6.6.1", "values": {"formation energy": -0.154}, "volume_above_measured_percent": 6.3}, {"method": "optB86b-vdW", "program": "VASP 6.6.1", "values": {"formation energy": -0.121}, "volume_above_measured_percent": 0.9}, {"method": "optB88-vdW", "program": "VASP 6.6.1", "values": {"formation energy": -0.15}, "volume_above_measured_percent": 3.1}, {"method": "PBE+D3", "program": "our DFT code", "values": {"formation energy": -0.078}, "volume_above_measured_percent": -0.8, "vCPU_hours": 0.44, "longest_run": "Our DFT code, PBE+D3 single point with band energies (24 atoms, 40 k-points, bands at 99 k-points): 35 s on 16 vCPUs (AMD EPYC)"}, {"method": "rev-vdW-DF2", "program": "VASP 6.6.1", "values": {"formation energy": -0.131}, "volume_above_measured_percent": 1.6}, {"method": "revPBE+D3", "program": "our DFT code", "values": {"formation energy": -0.016}, "volume_above_measured_percent": -2.7, "vCPU_hours": 0.42, "longest_run": "Our DFT code, revPBE+D3 single point (24 atoms, 3×3×3 k-mesh, spin-polarised): 27 s on 4 vCPUs (AMD EPYC)"}, {"method": "rVV10", "program": "VASP 6.6.1", "values": {"formation energy": -0.125}, "volume_above_measured_percent": 5.5}, {"method": "vdW-DF-cx", "program": "VASP 6.6.1", "values": {"formation energy": -0.099}, "volume_above_measured_percent": -0.8}, {"method": "vdW-DF2", "program": "VASP 6.6.1", "values": {"formation energy": -0.171}, "volume_above_measured_percent": 14.5}, {"method": "vdW-DF3-opt2", "program": "VASP 6.6.1", "values": {"formation energy": -0.127}, "volume_above_measured_percent": 1.0}], "meta-GGAs": [{"method": "LAK", "program": "VASP 6.6.1", "values": {"formation energy": -0.261}, "volume_above_measured_percent": 5.4}, {"method": "MS2", "program": "VASP 6.6.1", "values": {"formation energy": -0.144}, "volume_above_measured_percent": -2.0}, {"method": "OFR2", "program": "VASP 6.6.1", "notes": ["In our tests this functional took one or more elements, which it isn't run on, to energies that seem too low by over 0.1 eV per atom. A compound could do the same."], "values": {"formation energy": -0.182}, "volume_above_measured_percent": -2.2}, {"method": "revTPSS", "program": "VASP 6.6.1", "notes": ["In our tests this functional took one or more elements, which it isn't run on, to energies that seem too low by over 0.1 eV per atom. A compound could do the same."], "values": {"formation energy": -0.072}, "volume_above_measured_percent": -0.1}, {"method": "r²SCAN", "program": "our DFT code", "values": {"formation energy": -0.223, "cohesive energy": 2.63}, "volume_above_measured_percent": -0.2, "vCPU_hours": 0.55, "longest_run": "Our DFT code, r²SCAN single point with band energies (24 atoms, 40 k-points, bands at 99 k-points): 35 s on 16 vCPUs (AMD EPYC)", "notes_on_the_results": {"notes": ["Its formation energy is from hcp Zn (space group P6_3/mmc) and black As (space group Cmce, not its usual form)."]}}, {"method": "r²SCAN", "program": "VASP 6.6.1", "values": {"formation energy": -0.225, "cohesive energy": 2.62}, "volume_above_measured_percent": -0.1, "notes_on_the_results": {"notes": ["Its formation energy is from hcp Zn (space group P6_3/mmc) and black As (space group Cmce, not its usual form)."]}}, {"method": "r²SCAN+D3", "program": "our DFT code", "values": {"formation energy": -0.201}, "volume_above_measured_percent": -2.0, "vCPU_hours": 0.68, "longest_run": "Our DFT code, r²SCAN+D3 single point with band energies (24 atoms, 40 k-points, bands at 99 k-points): 40 s on 16 vCPUs (AMD EPYC)"}, {"method": "r²SCAN+D4", "program": "our DFT code", "values": {"formation energy": -0.215}, "volume_above_measured_percent": -1.5, "vCPU_hours": 0.58, "longest_run": "Our DFT code, r²SCAN+D4 single point with band energies (24 atoms, 40 k-points, bands at 99 k-points): 42 s on 16 vCPUs (AMD EPYC)"}, {"method": "r²SCAN+rVV10", "program": "our DFT code", "values": {"formation energy": -0.201, "cohesive energy": 2.8}, "volume_above_measured_percent": -1.5, "vCPU_hours": 0.69, "longest_run": "Our DFT code, r²SCAN+rVV10 single point with band energies (24 atoms, 40 k-points, bands at 99 k-points): 44 s on 16 vCPUs (Intel Xeon)"}, {"method": "r²SCAN-L", "program": "VASP 6.6.1", "notes": ["In our tests this functional took one or more elements, which it isn't run on, to energies that seem too low by over 0.1 eV per atom. A compound could do the same."], "values": {"formation energy": -0.193}, "volume_above_measured_percent": 2.0}, {"method": "SCAN", "program": "VASP 6.6.1", "values": {"formation energy": -0.191}, "volume_above_measured_percent": -0.5}], "hybrid functionals": [{"method": "B3LYP", "program": "our DFT code", "values": {"formation energy": -0.247}, "volume_above_measured_percent": 6.7, "vCPU_hours": 2.7, "longest_run": "Our DFT code, B3LYP relaxation (24 atoms, 18 k-points, 6 steps): 4.1 min on 16 vCPUs (AMD EPYC)"}, {"method": "HSE06", "program": "our DFT code", "values": {"formation energy": -0.227}, "volume_above_measured_percent": 1.6, "vCPU_hours": 2.1, "longest_run": "Our DFT code, HSE06 relaxation (24 atoms, 18 k-points, 5 steps): 3.7 min on 16 vCPUs (Intel Xeon)"}, {"method": "HSE06", "program": "VASP 6.6.1", "values": {"formation energy": -0.234}, "volume_above_measured_percent": 1.0}, {"method": "HSE06+D3", "program": "our DFT code", "values": {"formation energy": -0.154}, "volume_above_measured_percent": -3.2, "vCPU_hours": 1.9, "longest_run": "Our DFT code, HSE06 single point with band energies (24 atoms, 30 k-points, bands at 2 k-points): 93 s on 32 vCPUs (Intel Xeon)"}, {"method": "HSEsol", "program": "our DFT code", "values": {"formation energy": -0.221}, "volume_above_measured_percent": -1.9, "vCPU_hours": 9.0, "longest_run": "Our DFT code, HSEsol relaxation (24 atoms, 18 k-points, 5 steps): 23 min on 16 vCPUs (Intel Xeon)"}, {"method": "PBE0", "program": "our DFT code", "values": {"formation energy": -0.232}, "volume_above_measured_percent": 1.2, "vCPU_hours": 2.2, "longest_run": "Our DFT code, PBE0 relaxation (24 atoms, 18 k-points, 5 steps): 2.8 min on 16 vCPUs (AMD EPYC)"}, {"method": "r²SCAN0", "program": "our DFT code", "values": {"formation energy": -0.276}, "volume_above_measured_percent": -0.7, "vCPU_hours": 2.8, "longest_run": "Our DFT code, r²SCAN0 relaxation (24 atoms, 18 k-points, 5 steps): 4.7 min on 16 vCPUs (Intel Xeon)"}, {"method": "r²SCANh", "program": "our DFT code", "values": {"formation energy": -0.244}, "volume_above_measured_percent": -0.4, "vCPU_hours": 2.0, "longest_run": "Our DFT code, r²SCANh relaxation (24 atoms, 18 k-points, 4 steps): 1.8 min on 16 vCPUs (AMD EPYC)"}]}, "without_a_value": [{"methods": ["r²SCAN in ABINIT"], "why": "It gave no result. Our own script stopped ABINIT's run of band energies, because its log had been silent for 30 minutes. But ABINIT logs only the first k-point of such a run, so it was probably still working. That is listed as an error, though the stop was ours."}]}